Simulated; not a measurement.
{"formula": "Ni14IrGe", "space_group": "Amm2", "property": "plasma frequency and Fermi velocity", "method": {"name": "r²SCAN", "program": "The DFT code and BoltzTraP2 26.3.1", "known_error": "In our tests on 28 metals, its plasma frequencies missed the measured ones by 13% in the median and were mostly too high, most of all in the magnets Fe and FeSn, at 1.7 and 2.6 times the measured."}, "notes": ["BoltzTraP2 interpolated the bands from 3858 irreducible k-points. The sums over the Fermi surface are at 300 K, without spin–orbit coupling. The plasma frequency is Drude's, unscreened. All electrons are taken to have one mean free path λ, which isn't calculated. Correlations that make electrons heavier are left out.", "These are the figures of the magnetic order that is given, and can change much with that order.", "The remaining notes are on the crystal's structure and ground state.", "r²SCAN can give a metal moments that are too large, or that the real one lacks, and can choose the wrong order."], "structure": {"cell": {"a": 8.162, "b": 4.969, "c": 8.692}, "sites": [["Ni", "2a", 0, 0, -0.0001], ["Ni", "2a", 0, 0, 0.5], ["Ni", "4c", 0.2439, 0, 0.6646], ["Ni", "4c", 0.2467, 0, 0.1658], ["Ni", "4d", 0, 0.2496, 0.2494], ["Ni", "4e", 0.5, 0.2486, 0.5799], ["Ni", "8f", 0.244, 0.2487, 0.4169], ["Ir", "2b", 0.5, 0, 0.8289], ["Ge", "2b", 0.5, 0, 0.3292]], "relaxed_in": "r²SCAN", "starting_structure": "a calculated one from the Alexandria database"}, "values": {"plasma_frequency_eV": 3.78, "rms_fermi_velocity_1e5_m_per_s": 2.36, "resistivity_times_mean_free_path_1e-16_ohm_m2": 10.5, "lowest_plasma_frequency_eV": 3.49, "highest_plasma_frequency_eV": 4.18, "resistivity_times_mean_free_path_along_best_axis_1e-16_ohm_m2": 9.09, "resistivity_times_mean_free_path_along_worst_axis_1e-16_ohm_m2": 13.1, "spin_polarisation_of_current_percent": 38}, "ground_state": {"method": "r²SCAN", "program": "dft", "energy_above_hull_meV_per_atom": 46, "magnetic_order": "ferromagnetic"}, "notes_on_the_results": {"notes": ["The plasma frequency is 4.18 eV along b, 3.62 along c and 3.49 along a, with a root mean square of 3.78.", "The resistivity times λ is 9.09 × 10⁻¹⁶ Ω m² along b, 10.2 along c and 13.1 along a, with a harmonic mean of 10.5.", "The mean plasma frequency is 3.14 eV for the majority spin and 2.10 eV for the minority spin, which add in squares. In these sums the two spins have 0.17 and 0.91 states per eV and atom, with root-mean-square velocities of 4.93 and 1.43 × 10⁵ m/s. With one relaxation time, the current's spin polarisation is 38%, in favour of the majority spin."]}, "run_times": {"this_property": ["r²SCAN single point with band energies, 33 runs (16 atoms, 1,296 k-points, spin-polarised): from 80 s (bands at 160 k-points) to 6.5 min (bands at 257 k-points) on 16 vCPUs, summing to 2.1 h.", "BoltzTraP2, band interpolation and Boltzmann transport, 4 runs (16 atoms): from 11 s (28 bands, 90 irreducible k-points) to 21 s (29 bands, 1,379 irreducible k-points) on 4 vCPUs, summing to 59 s.", "BoltzTraP2, band interpolation and Boltzmann transport (16 atoms, 29 bands, 3,858 irreducible k-points): 73 s on 32 vCPUs (AMD EPYC).", "Together these used 34 vCPU-hours."]}}